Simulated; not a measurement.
{"formula": "Na3ScPu2Se6", "space_group": "C2/m", "property": "relaxed structure and formation energy", "method": {"name": "r²SCAN+rVV10", "program": "dft", "known_error": "On compounds of Pa to Cm in our tests, with or without rVV10, it missed over 50 measured formation enthalpies by 0.07 to 0.08 eV per atom and 147 volumes by 2.2% on average."}, "notes": ["A learned potential took the relaxation's first steps, and DFT finished it. No distortion of lower symmetry was looked for, except any that an order of spins or orbitals brings, so the crystal may be unstable against one.", "The values with spin–orbit coupling rest on a further run, with no atom moved and the spins started along c. All the others leave it out. With Pa to Cm we haven't tested the coupling's effect on the formation energy against measurement, and it can differ much between functionals and between programs.", "The hull is built from a list of measured and predicted phases of these elements, in the same method. Most of those were relaxed by a learned potential and then loosely by DFT, which in a few left the potential's cell as it was.", "In our tests the cohesive energies of 22 transition metals missed by 0.4 eV per atom on average, and a compound carries its elements' errors in proportion.", "In our tests the cohesive energies of Th to Cm missed by up to 1 eV per atom.", "The density takes Pu's mass number as 244.", "A label such as Na1 counts that element's sites, in the structure's order.", "The formation energy is relative to bcc Na, hcp Sc (ferromagnetic in r²SCAN+rVV10, unlike the real metal; the moments lower that metal by about 40 meV per Sc atom), distorted δ-Pu (not its usual form, antiferromagnetic in r²SCAN+rVV10, unlike the real metal) and trigonal Se.", "Our list of phases has no other structure of this formula, so none was compared.", "A partly filled 5f shell has several states in r²SCAN, and a calculation can end in one that is up to 0.1 eV per atom above the lowest, with another gap and another ranking of the magnetic orders.", "The moments on plutonium are the spins alone, without the orbital moment, which opposes the spin and is usually as large or larger. The real moments on plutonium, and their order, may be quite different, or they may vanish. With five 5f electrons plutonium's real moment is about 1 μB at most, and with six it is zero, so a larger spin here doesn't mean a larger real moment.", "Plutonium has no stable isotope, so this crystal is radioactive.", "r²SCAN+rVV10 can choose the wrong magnetic order, or give one to a crystal that really has none."], "caution": "Some of these results are doubtful; see the notes after them.", "values": {"formation_energy_eV_per_atom": -1.781, "energy_above_hull_meV_per_atom": 10, "cohesive_energy_eV_per_atom": 4.38, "band_gap_eV": 0.53, "gap_is_direct": true, "least_direct_gap_eV": 0.53, "density_g_per_cm3": 5.92, "volume_Å3_per_atom": 25.15, "magnetic_order": "ferromagnetic", "kind_of_order_is_decided_in_this_method": false, "net_moment_μB_per_formula_unit": 10.0, "formation_energy_with_spin_orbit_eV_per_atom": -1.768, "band_gap_with_spin_orbit_eV": 0.54, "dimensions_of_bonding": 3, "is_polar": false, "nearest_neighbours_Å": {"Sc–Se": 2.75, "Pu–Se": 2.91, "Na–Se": 2.96}, "neighbours": {"Na1": "6 Se (4 at 2.96 and 2 at 3.10 Å) [NaSe₆ octahedron, angles 83 to 97°]", "Na2": "6 Se (2 at 2.96, 2 at 2.99 and 2 at 3.08 Å) [NaSe₆ octahedron, angles 82 to 95°]", "Sc": "6 Se (2 at 2.75 and 4 at 2.76 Å) [ScSe₆ octahedron]", "Pu": "6 Se (4 at 2.91 and 2 at 2.92 Å) [PuSe₆ octahedron, angles 83 to 94°]", "Se1": "1 Sc at 2.75 Å, 2 Pu at 2.91 Å and 3 Na (2 at 2.99 and 1 at 3.10 Å)", "Se2": "1 Sc at 2.76 Å, 2 Pu at 2.91 and 2.92 Å and 3 Na (2 at 2.96 and 1 at 3.08 Å)"}, "lowest_mixture_of_other_formulas": [{"formula": "NaPuSe2", "space_group": "R-3m", "share_of_atoms": 0.667, "formation_energy_eV_per_atom": -1.763, "structure_is_by_analogy": true}, {"formula": "NaScSe2", "space_group": "R-3m", "share_of_atoms": 0.333, "formation_energy_eV_per_atom": -1.847, "structure_is_by_analogy": true}], "energy_above_that_mixture_meV_per_atom": 10}, "structure": {"cell": {"a": 7.116, "b": 12.449, "c": 7.226, "beta": 109.45}, "sites": [["Na", "2a", 0, 0, 0], ["Na", "4g", 0, 0.3302, 0], ["Sc", "2d", 0, 0.5, 0.5], ["Pu", "4h", 0, 0.1661, 0.5], ["Se", "4i", 0.2609, 0, 0.7308], ["Se", "8j", 0.235, 0.342, 0.731]], "relaxed_in": "r²SCAN+rVV10", "before_relaxation": {"source": "a calculated one from the Alexandria database", "space_group": "C2/m", "cell": {"a": 7.138, "b": 12.369, "c": 7.35, "beta": 108.92}, "sites": [["Na", "2a", 0, 0, 0], ["Na", "4g", 0, 0.3318, 0], ["Sc", "2d", 0, 0.5, 0.5], ["Pu", "4h", 0, 0.1666, 0.5], ["Se", "4i", 0.2556, 0, 0.7256], ["Se", "8j", 0.2356, 0.34, 0.7268]]}}, "notes_on_the_results": {"notes": ["Through its 6 Se, each Na shares edges with 6 Na, 2 Sc and 4 Pu, and corners with 2 Sc and 4 Pu. Through its 6 Se, Sc shares edges with 6 Na and 6 Pu, and corners with 6 Na. Through its 6 Se, Pu shares edges with 6 Na, 3 Sc and 3 Pu, and corners with 6 Na.", "The magnetic order is undecided, since the lowest states are too close to rank with confidence.", "The band gap is direct, at Γ. Both edges of the gap belong to the majority spin. The conduction bands are as low at the zone-boundary point k = (0, 0, 0.5), to within 0.01 eV. r²SCAN puts the filled 5f levels of plutonium too high and the empty ones too low, so the real gap may be much wider than r²SCAN's. Here k is in the reciprocal axes of the conventional cell.", "Spin–orbit coupling changes the gap by at most a third, and on average narrows the direct gaps by under a third of the least one, so the bands are taken not to be inverted by it."]}, "run_times": {"relaxation_and_ground_state": ["The learned potential PET-OMat, first guess at the structure, which DFT may not use (12 atoms): 8 s on 4 vCPUs (Intel Xeon).", "r²SCAN+rVV10 single point (12 atoms, 36 k-points, spin-polarised): 65 s on 4 vCPUs (AMD EPYC).", "r²SCAN+rVV10 single point, 17 runs (spin-polarised): from 20 s (24 atoms, 32 k-points, light settings) to 4.2 min (48 atoms, 16 k-points, light settings) on 16 vCPUs, summing to 20 min.", "r²SCAN+rVV10 single point (24 atoms, 96 k-points, spin-polarised): 8.3 min on 32 vCPUs (AMD EPYC).", "r²SCAN+rVV10 relaxation (12 atoms, 4×4×4 k-mesh, spin-polarised, 6 steps): 2.4 min on 16 vCPUs (Intel Xeon).", "r²SCAN+rVV10 relaxation (24 atoms, 32 k-points, spin-polarised, 5 steps): 18 min on 32 vCPUs (Intel Xeon).", "r²SCAN+rVV10 relaxation, with its SCF unconverged (24 atoms, 32 k-points, spin-polarised): 4.6 min on 16 vCPUs (Intel Xeon).", "r²SCAN+rVV10 single point, with its SCF unconverged (24 atoms, 96 k-points, spin-polarised): 9.8 min on 16 vCPUs (Intel Xeon).", "r²SCAN+rVV10 single point with band energies, 3 runs (12 atoms, spin-polarised): from 20 s (36 k-points, bands at 16 k-points) to 1.8 min (192 k-points, bands at 150 k-points) on 16 vCPUs, summing to 3.7 min.", "r²SCAN+rVV10+SOC single point with band energies, 2 runs (12 atoms, 36 k-points): 2.7 min (bands at 16 k-points) and 8.5 min (with a search for the band edges over many further k-points) on 16 vCPUs (Intel Xeon).", "Together these used 28 vCPU-hours."]}}